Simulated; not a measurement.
{"formula": "Cs3Pu2Br5Cl2", "space_group": "I4/mmm", "property": "relaxed structure and formation energy", "method": {"name": "r²SCAN+rVV10", "program": "dft", "known_error": "On compounds of Pa to Cm in our tests, with or without rVV10, it missed over 50 measured formation enthalpies by 0.07 to 0.08 eV per atom and 147 volumes by 2.2% on average."}, "notes": ["A learned potential took the relaxation's first steps, and DFT finished it. No distortion of lower symmetry was looked for, except any that an order of spins or orbitals brings, so the crystal may be unstable against one.", "The values with spin–orbit coupling rest on a further run, with no atom moved and the spins started along c. All the others leave it out. With Pa to Cm we haven't tested the coupling's effect on the formation energy against measurement, and it can differ much between functionals and between programs.", "The hull is built from a list of measured and predicted phases of these elements, in the same method. Most of those were relaxed by a learned potential and then loosely by DFT, which in a few left the potential's cell as it was.", "In our tests the cohesive energies of Th to Cm missed by up to 1 eV per atom.", "The density takes Pu's mass number as 244.", "A label such as Cs1 counts that element's sites, in the structure's order.", "The formation energy is relative to bcc Cs, distorted δ-Pu (not its usual form, antiferromagnetic in r²SCAN+rVV10, unlike the real metal), solid Br₂ and Cl₂ molecules.", "Our list of phases has no other structure of this formula, so none was compared.", "A partly filled 5f shell has several states in r²SCAN, and a calculation can end in one that is up to 0.1 eV per atom above the lowest, with another gap and another ranking of the magnetic orders. In our tests, r²SCAN's volumes for metals with moments on plutonium ran from 6% too small to 10% too large. In our tests, r²SCAN put plutonium's dihalides, Pu₂Cl₅ and Pu₂Br₅ 50 to 150 meV per atom below mixtures of the metal and the trihalide. That is doubtful, since a study of the phase diagram of Pu and PuCl₃ found no lower chloride (Los Alamos report LADC-5728).", "The moments on plutonium are the spins alone, without the orbital moment, which opposes the spin and is usually as large or larger. The real moments on plutonium, and their order, may be quite different, and in many such metals they vanish. With five 5f electrons plutonium's real moment is about 1 μB at most, and with six it is zero, so a larger spin here doesn't mean a larger real moment.", "Plutonium has no stable isotope, so this crystal is radioactive.", "Without a U, r²SCAN+rVV10 can turn an insulating oxide or halide with moments into a metal.", "r²SCAN+rVV10 can give a metal moments that are too large, or that the real one lacks, and can choose the wrong order."], "caution": "Some of these results are doubtful; see the notes after them.", "values": {"formation_energy_eV_per_atom": -1.999, "energy_above_hull_meV_per_atom": 84, "cohesive_energy_eV_per_atom": 3.65, "band_gap_eV": 0.0, "states_at_fermi_level_per_eV_per_atom": 0.1, "unenhanced_sommerfeld_coefficient_mJ_per_K2_per_mol_of_atoms": 0.22, "density_g_per_cm3": 4.64, "volume_Å3_per_atom": 40.44, "magnetic_order": "antiferromagnetic", "kind_of_order_is_decided_in_this_method": true, "net_moment_μB_per_formula_unit": 0.0, "formation_energy_with_spin_orbit_eV_per_atom": -1.926, "band_gap_with_spin_orbit_eV": 0.0, "states_at_fermi_level_with_spin_orbit_per_eV_per_atom": 1.47, "dimensions_of_bonding": 3, "is_polar": false, "nearest_neighbours_Å": {"Pu–Cl": 2.76, "Pu–Br": 2.93, "Cs–Cl": 3.36, "Cs–Br": 3.76}, "neighbours": {"Cs1": "12 Br (8 at 4.02 and 4 at 4.13 Å) [CsBr₁₂ cuboctahedron]", "Cs2": "5 Cl (1 at 3.36 and 4 at 4.17 Å) and 4 Br at 3.76 Å", "Pu": "1 Cl at 2.76 Å and 5 Br (4 at 2.93 and 1 at 2.97 Å) [PuClBr₅ octahedron, angles 86 to 94°]", "Br1": "2 Pu at 2.97 Å (180° apart) and 4 Cs at 4.13 Å", "Br2": "2 Pu at 2.93 Å (172° apart) and 4 Cs (2 at 3.76 and 2 at 4.02 Å)", "Cl": "1 Pu at 2.76 Å and 5 Cs (1 at 3.36 and 4 at 4.17 Å)"}, "lowest_mixture_of_other_formulas": [{"formula": "CsBr", "space_group": "Pm-3m", "share_of_atoms": 0.478, "formation_energy_eV_per_atom": -2.06, "structure_is_from": "the Materials Project"}, {"formula": "Pu3Br3Cl4", "space_group": "I-43d", "share_of_atoms": 0.417, "formation_energy_eV_per_atom": -2.254, "structure_is_from": "Alexandria"}, {"formula": "Cs4Pu6Br19", "space_group": "I23", "share_of_atoms": 0.081, "formation_energy_eV_per_atom": -1.986, "structure_is_from": "Alexandria"}, {"formula": "Pu", "share_of_atoms": 0.025}], "energy_above_that_mixture_meV_per_atom": 84}, "structure": {"cell": {"a": 5.838, "c": 28.472}, "sites": [["Cs", "2a", 0, 0, 0], ["Cs", "4e", 0, 0, 0.1806], ["Pu", "4e", 0, 0, 0.3956], ["Br", "2b", 0, 0, 0.5], ["Br", "8g", 0, 0.5, 0.0972], ["Cl", "4e", 0, 0, 0.2987]], "relaxed_in": "r²SCAN+rVV10", "before_relaxation": {"source": "a calculated one from the Alexandria database", "space_group": "I4/mmm", "cell": {"a": 5.896, "c": 29.02}, "sites": [["Cs", "2a", 0, 0, 0], ["Cs", "4e", 0, 0, 0.1833], ["Pu", "4e", 0, 0, 0.3965], ["Br", "2b", 0, 0, 0.5], ["Br", "8g", 0, 0.5, 0.0985], ["Cl", "4e", 0, 0, 0.301]]}}, "notes_on_the_results": {"notes": ["The states at the Fermi level are averaged over about 0.1 eV. Its bands overlap so little that this average may be what gives it most of them, so they and the Sommerfeld coefficient are only rough.", "Through its 5 Br and 1 Cl, Pu shares corners with 5 Pu (Pu–Br–Pu 172 to 180°). That count leaves out Cs.", "Any gap is under 0.05 eV, as the valence and conduction bands touch or nearly do. DFT can miss strong correlation in the 5f bands of plutonium, so the real states at the Fermi level may be quite different.", "With spin–orbit coupling it has no gap, as the valence and conduction bands overlap by at least 0.04 eV. Without it there is none, as they touch. Spin–orbit coupling's change in the states at the Fermi level is so large that it may come from a sharp peak in the density of states, and is then unreliable."]}, "run_times": {"relaxation_and_ground_state": ["The learned potential PET-OMat, first guess at the structure, which DFT may not use (12 atoms): 13 s on 4 vCPUs (Intel Xeon).", "r²SCAN+rVV10 single point, 9 runs (12 atoms, spin-polarised): from 74 s (25 k-points, light settings) to 3.3 min (50 k-points, light settings) on 4 vCPUs (Intel Xeon), summing to 16 min.", "r²SCAN+rVV10 single point, 6 runs (24 atoms, spin-polarised, light settings): from 34 s (25 k-points) to 4.6 min (36 k-points) on 16 vCPUs (Intel Xeon), summing to 8.8 min.", "r²SCAN+rVV10 relaxation, 6 runs (12 atoms, spin-polarised): from 2.1 min (243 k-points, 2 steps) to 3.8 min (96 k-points, 9 steps) on 16 vCPUs (Intel Xeon), summing to 18 min.", "r²SCAN+rVV10 single point with band energies, 3 runs (12 atoms, 243 k-points, spin-polarised): from 1.9 min (bands at 7 k-points) to 2.5 min (bands at 6 k-points) on 16 vCPUs (Intel Xeon), summing to 6.7 min.", "r²SCAN+rVV10 single point with density of states (12 atoms, 49 k-points, 392-point k-mesh for the density of states, spin-polarised): 53 s on 16 vCPUs (AMD EPYC).", "r²SCAN+rVV10+SOC single point with density of states (12 atoms, 49 k-points, 392-point k-mesh for the density of states): 5.4 min on 16 vCPUs (Intel Xeon).", "r²SCAN+rVV10+SOC single point with band energies (12 atoms, 49 k-points, bands at 7 k-points): 3.8 min on 16 vCPUs (Intel Xeon).", "Together these used 13 vCPU-hours."]}}